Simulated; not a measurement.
{"formula": "CaRhIrAl2", "space_group": "P4/nmm", "property": "Mössbauer parameters", "of": {"nucleus": "193Ir"}, "method": {"name": "r²SCAN", "program": "dft", "known_error": "These runs use's own PAW data, which differ from the ground state's."}, "notes": ["Spin–orbit coupling is left out, which can move the gradients at and beside Ir. In our tests it moved some heavy elements' by next to nothing, and Bi's in Bi₂Se₃ by over half."], "structure": {"origin_choice": 2, "cell": {"a": 4.243, "c": 9.991}, "sites": [["Ca", "2c", 0.25, 0.25, 0.2397], ["Rh", "2a", 0.75, 0.25, 0], ["Ir", "2c", 0.25, 0.25, 0.6319], ["Al", "2b", 0.75, 0.25, 0.5], ["Al", "2c", 0.25, 0.25, 0.8807]], "relaxed_in": "r²SCAN", "starting_structure": "a calculated one from the Open Quantum Materials Database"}, "values": {"sites": {"Ir": {"isomer_shift_mm_per_s": 1.82, "quadrupole_splitting_mm_per_s": -0.6, "Vzz_1e21_V_per_m2": -3.87, "asymmetry": 0, "Vzz_axis": "along c (towards a neighbouring Al)"}}}, "ground_state": {"method": "r²SCAN", "program": "dft", "energy_above_hull_meV_per_atom": 61, "magnetic_order": "none"}, "notes_on_the_results": {"notes": ["The parameters are for atoms at rest. Velocities are for the γ ray of 73 keV. The splitting has the sign of eQVzz, for the ground level's tabulated quadrupole moment Q of +751 mb (Stone, IAEA, INDC(NDS)-0833, 2021).", "At Ir, a coarser mesh of k-points changes the quadrupole splitting by 0.04 mm/s.", "By Löwdin's projections in the DFT code, Ir's d orbitals hold 8.35 electrons, and dxy + dx²−y² − (dxz + dyz)/2 − dz² is +0.03, with z along the axis of Vzz. These counts move charge from anions to cations, so they compare only between sites with like neighbours, and to about 0.03 electron. A positive imbalance makes Vzz more positive, but uneven p orbitals, which aren't counted, often outweigh it.", "The isomer shift is against Ir metal, from the density at the nucleus by a straight line that is fitted to the measured shifts of 7 sites. So few sites make the known error itself unsure, and five of them are complex ions, which we calculated in salts of our own choice."]}, "run_times": {"this_property": ["r²SCAN single point with electric field gradients (10 atoms, 2,250 k-points): 38 s on 4 vCPUs (Intel Xeon).", "r²SCAN single point with electric field gradients on a coarser k-mesh as a check (10 atoms, 1,024 k-points): 62 s on 4 vCPUs (Intel Xeon).", "r²SCAN single point (10 atoms, 486 k-points): 15 s on 4 vCPUs (AMD EPYC).", "Together these used 7.7 vCPU-minutes."]}}